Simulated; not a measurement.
{"formula": "IrO2", "space_group": "Pa-3", "property": "magnetic moments under pressure", "method": {"name": "r²SCAN, from cells of slightly less and more volume with the shape and atoms relaxed, at 0 K", "program": "dft", "known_error": "In our tests of r²SCAN on three strongly magnetic metals, the net moment's fall with pressure was within 12% of the measured one in two of them, but three times too small in YFe₂, and in 29 crystals whose d ln m/d ln V was 1 or more, another meta-GGA found no magnetic order in half, and typically differed by a factor of two in the rest."}, "notes": ["The values leave out spin–orbit coupling.", "The remaining notes are on the crystal's structure and ground state.", "A real form can lie above another if it is made at high pressure or temperature. DFT can also misrank two forms, as r²SCAN puts rutile above anatase, and hcp Co above bcc.", "Without a U, r²SCAN can turn an insulating oxide or halide with moments into a metal.", "r²SCAN can give a metal moments that are too large, or that the real one lacks, and can choose the wrong order."], "caution": "The crystal's structure or ground state is in some doubt; see the notes after the results.", "values": {"log_moment_slope_with_log_volume": 3.32, "hydrostatic_bulk_modulus_GPa": 319}, "structure": {"cell": {"a": 4.884}, "sites": [["Ir", "4a", 0, 0, 0], ["O", "8c", 0.3494, 0.3494, 0.3494]], "relaxed_in": "r²SCAN", "starting_structure": "a calculated one from the Materials Project"}, "ground_state": {"method": "r²SCAN", "program": "dft", "energy_above_hull_meV_per_atom": 82, "magnetic_order": "ferromagnetic"}, "notes_on_the_results": {"notes": ["With 2% less and more volume (steps of 0.02 in ln V), and the shape and atoms relaxed, in the same magnetic order, the pressure changes by +6.68 and −6.08 GPa, which is a bulk modulus of 319 GPa.", "The integral of the spin density's size, which is 0.22 μB per atom, changes by −7.27% when squeezed and by +6.00% when stretched, so d ln m/d ln V is 3.32. The net moment changes by −0.046 and +0.038 μB per formula unit.", "The remaining notes are on the crystal's structure and ground state.", "The crystal lies 82 meV per atom above another structure of this formula, a measured one (COD 2101854) in space group P4_2/mnm.", "Spin–orbit coupling takes the ground state's density of states at the Fermi level from 0.48 to 0.61 per eV per atom."]}, "run_times": {"this_property": ["r²SCAN relaxation in a fixed cell, 3 runs (12 atoms, 686 k-points, spin-polarised, 2 steps): 12 to 30 s each on 16 vCPUs, summing to 62 s."]}}